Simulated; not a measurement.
{"material": "amorphous SiO₂/largely crystalline HfO₂ with an oxide layer of 75% Li and 25% V", "family": "dipole layers between amorphous silica and largely crystalline hafnia", "design": {"dopant": "V", "codopant": "Li", "share": 75}, "added_cations_1e14_per_cm2": {"Li": 5.44, "V": 1.81}, "method": "Learned potentials made this structure. NEP89 quenched the two films, and PET-MAD relaxed them, and then, with every mass set to 25 u, melted the middle of the stack at 5000 K, held it at 3200 K for 4.5 ps, cooled it to 1400 K in 9 ps and then to 100 K, and relaxed it. r²SCAN at 500 eV (PAW, Γ point, dipole correction) then relaxed it for up to 12 steps, towards 0.12 eV/Å. Atoms tagged 0 stayed where the potentials put them, and those tagged 2 moved as one body. The undoped stacks' and crystalline oxides' values were calculated beforehand in the DFT code, with the same PAW files. A threshold shift is the vacuum step of a blank, which is the same stack with a layer of HfO₂, less this stack's.", "check_against_measurements": "This method missed its check: for six elements, differences between mean shifts were 0.32 V off, where 0.25 was allowed and predicting no change gives 0.44. That supports a large change's direction, and not its size. The other quantities are unchecked. No measured shift was compared for Li. No measured shift was compared for V.", "limits": "There is no silicon channel, gate metal or fixed charge, and the layer was put at the interface by hand. The potentials have no explicit long-range electrostatics. PET-MAD's energies favour large dipoles more than r²SCAN's do, so it probably exaggerates differences between layers. The slab's free faces can set its gap. The melt's height is fixed by an assumed volume for each oxide, which the added thickness mostly repeats.", "note": "This is one small glass. Its step scatters from glass to glass by 0.6 to 1.2 V, depending on the layer, so only the mean of many is a prediction. A state's shares are as the DFT code divides it among the atoms, and another division would give other shares.", "zero_of_the_shifts": "The blank only adds HfO₂ to HfO₂, which should shift nothing, yet its vacuum step lies 0.26 ± 0.05 V from that of the stack with no layer, for an unknown cause. So the zero of these shifts is unsure by about that much, and those from the blank were mostly more negative than the measured ones.", "threshold_shift_of_all_cells_V": {"mean": -0.813, "standard_error": 0.087, "cells": 126, "mean_from_the_stack_with_no_layer": -0.547}, "r2SCAN": {"vacuum_step_hafnia_less_silica_eV": -0.629, "slab_gap_eV": 2.647, "highest_filled_state_shares": {"O": 0.94, "Si": 0.0, "Hf": 0.05, "Li": 0.01, "V": 0.0}, "lowest_empty_state_shares": {"O": 0.27, "Si": 0.0, "Hf": 0.05, "Li": 0.0, "V": 0.68}, "threshold_shift_V": -0.942, "largest_force_left_eV_per_angstrom": 0.109, "dopants": {"Li": {"effective_coordination_number": 3.39, "oxygen_bond_angstrom": 2.024, "share_of_its_oxygens_on_Si": 0.3, "share_of_its_oxygens_on_Hf": 0.6}, "V": {"effective_coordination_number": 3.77, "oxygen_bond_angstrom": 1.706, "share_of_its_oxygens_on_Si": 0.12, "share_of_its_oxygens_on_Hf": 0.62}}, "Si_O_Si_bridges": 46, "oxygens_on_one_Si": 5, "O_O_bonds": 0}, "structure_from_the_learned_potentials": {"cell_angstrom": [10.5, 10.5, 28.0], "elements": "O Si Si O O Si Si O O Si O O O O O O Si Si O O O O O Si O O O O O Si O O Si Si Si O O O O O Si O Si O O Si O Si O O O O O O Si Si Si O Si O Si O O O O O Si Si Si O O O O O O O Hf O O Hf Hf O Hf O Hf O O Hf O O O Hf O O Hf O Hf O O Hf O O O O Hf O O O Hf Hf O O O Hf O Hf O Hf O O O Hf O Hf O Hf O O O Hf O O Hf O O Hf O Hf O O O Hf O O O Li V O O V Li O O Li O Li Li O O Li", "tags": "0111011010010010000011001111000001011000110100110100011000110100110110001221211212112121121222211112112222122112222121112112211212111221221121221111111111111111", "positions_angstrom": [[3.617, 1.126, 7.383], [1.557, 1.382, 10.876], [7.895, 0.666, 11.93], [8.364, 1.045, 10.414], [2.63, 7.328, 5.556], [6.997, 5.839, 11.616], [3.046, 2.91, 13.014], [6.095, 4.151, 5.793], [7.559, 6.971, 12.639], [1.507, 3.139, 6.179], [9.418, 0.23, 6.01], [1.826, 8.022, 10.006], [2.141, 4.634, 5.94], [0.182, 6.115, 6.002], [6.127, 2.908, 10.146], [10.441, 2.784, 5.846], [6.279, 2.517, 5.983], [1.749, 6.162, 6.332], [7.219, 9.412, 6.861], [8.988, 1.961, 7.933], [4.412, 3.047, 12.161], [2.165, 1.681, 12.45], [2.459, 2.173, 5.282], [8.832, 9.543, 6.962], [6.588, 4.412, 12.267], [4.14, 8.744, 10.798], [9.395, 7.752, 10.924], [10.166, 4.139, 13.279], [9.32, 8.074, 6.566], [2.61, 7.685, 8.651], [4.846, 8.746, 6.323], [6.202, 2.205, 7.582], [6.778, 5.261, 6.783], [8.611, 8.19, 12.304], [9.443, 6.507, 6.938], [0.38, 1.107, 9.633], [6.61, 1.615, 12.301], [1.699, 2.822, 7.774], [9.465, 6.393, 8.569], [7.808, 2.2, 5.531], [0.644, 4.217, 12.0], [5.736, 6.543, 10.869], [3.26, 8.761, 6.099], [0.262, 5.438, 10.921], [5.09, 1.649, 5.266], [9.194, 1.832, 6.308], [0.691, 2.939, 10.996], [2.52, 8.803, 11.275], [9.324, 9.931, 8.461], [8.177, 5.467, 10.568], [3.969, 6.852, 8.965], [2.619, 8.9, 7.577], [6.53, 4.688, 8.283], [2.825, 1.743, 9.888], [5.951, 3.01, 11.743], [3.077, 2.262, 8.41], [6.088, 8.315, 7.229], [6.265, 6.781, 6.739], [9.528, 6.294, 10.216], [1.37, 1.271, 17.031], [3.602, 1.123, 5.752], [2.172, 4.313, 12.71], [8.343, 5.433, 6.439], [1.749, 6.509, 7.939], [7.736, 9.554, 12.012], [9.628, 8.387, 13.527], [5.746, 3.326, 8.66], [9.372, 0.868, 9.166], [5.004, 7.643, 9.957], [5.972, 8.356, 8.862], [3.092, 10.142, 5.249], [4.138, 3.494, 8.51], [4.107, 1.274, 16.853], [0.206, 8.027, 20.727], [0.255, 9.778, 22.682], [5.397, 10.09, 14.608], [1.62, 9.777, 21.207], [9.407, 10.023, 18.367], [6.745, 1.061, 16.968], [6.869, 2.77, 21.226], [0.105, 4.363, 18.577], [5.458, 1.025, 20.737], [10.123, 4.602, 15.247], [4.087, 2.85, 18.791], [9.461, 4.521, 22.318], [6.228, 8.238, 16.938], [8.313, 9.774, 22.748], [0.308, 0.941, 18.614], [1.451, 2.838, 19.072], [7.981, 4.52, 20.939], [5.365, 5.912, 14.781], [6.869, 6.271, 21.225], [3.056, 9.775, 22.742], [8.315, 6.274, 22.747], [1.62, 2.776, 21.205], [2.312, 8.257, 12.741], [5.174, 8.006, 18.647], [9.077, 4.642, 17.318], [0.973, 8.109, 16.736], [6.872, 9.772, 21.221], [4.226, 9.756, 18.685], [0.824, 6.256, 18.886], [5.499, 2.77, 22.698], [5.454, 4.52, 20.739], [1.619, 6.277, 21.207], [2.735, 8.027, 20.923], [8.825, 6.063, 15.234], [7.984, 8.022, 20.934], [9.459, 8.023, 22.317], [5.144, 4.721, 18.671], [6.53, 6.271, 19.14], [5.455, 8.016, 20.739], [8.314, 2.77, 22.751], [9.461, 1.024, 22.316], [5.5, 6.268, 22.698], [0.13, 8.222, 18.493], [0.204, 4.525, 20.726], [5.212, 0.969, 18.6], [6.675, 2.827, 19.021], [6.732, 9.815, 19.07], [0.256, 2.776, 22.683], [2.663, 2.721, 17.273], [9.393, 2.477, 18.559], [4.202, 4.524, 22.32], [5.499, 9.772, 22.689], [9.998, 7.672, 15.366], [1.154, 4.186, 16.813], [2.738, 1.024, 20.921], [4.019, 4.3, 16.607], [4.203, 8.023, 22.32], [4.015, 6.361, 18.418], [9.187, 2.492, 15.617], [7.72, 9.57, 17.291], [2.734, 4.529, 20.924], [0.255, 6.274, 22.684], [5.144, 1.323, 15.193], [0.209, 1.03, 20.726], [4.204, 1.023, 22.318], [0.582, 0.636, 14.573], [6.52, 4.646, 17.06], [7.986, 1.023, 20.931], [7.868, 2.914, 17.379], [3.057, 2.775, 22.734], [3.057, 6.277, 22.739], [8.831, 10.074, 15.571], [1.78, 10.238, 13.278], [9.522, 0.944, 14.734], [8.994, 1.074, 13.051], [1.773, 10.254, 11.224], [5.441, 4.534, 15.629], [1.953, 6.311, 16.874], [6.202, 3.123, 14.948], [8.939, 7.827, 17.256], [0.316, 3.109, 9.148], [3.483, 2.509, 14.524], [5.578, 8.291, 15.041], [2.059, 6.618, 13.508], [1.344, 9.736, 19.135], [0.863, 6.184, 14.976], [7.81, 6.225, 17.192]]}, "structure_after_r2SCAN": {"cell_angstrom": [10.5, 10.5, 28.0], "elements": "O Si Si O O Si Si O O Si O O O O O O Si Si O O O O O Si O O O O O Si O O Si Si Si O O O O O Si O Si O O Si O Si O O O O O O Si Si Si O Si O Si O O O O O Si Si Si O O O O O O O Hf O O Hf Hf O Hf O Hf O O Hf O O O Hf O O Hf O Hf O O Hf O O O O Hf O O O Hf Hf O O O Hf O Hf O Hf O O O Hf O Hf O Hf O O O Hf O O Hf O O Hf O Hf O O O Hf O O O Li V O O V Li O O Li O Li Li O O Li", "tags": "0111011010010010000011001111000001011000110100110100011000110100110110001221211212112121121222211112112222122112222121112112211212111221221121221111111111111111", "positions_angstrom": [[3.617, 1.126, 7.383], [1.538, 1.462, 10.875], [7.85, 0.774, 11.841], [8.196, 1.088, 10.286], [2.63, 7.328, 5.556], [6.997, 5.925, 11.608], [2.965, 3.06, 12.998], [6.095, 4.151, 5.793], [7.558, 7.105, 12.574], [1.507, 3.139, 6.179], [9.418, 0.23, 6.01], [1.833, 8.085, 9.994], [2.141, 4.634, 5.94], [0.182, 6.115, 6.002], [6.074, 2.957, 10.169], [10.441, 2.784, 5.846], [6.279, 2.517, 5.983], [1.749, 6.162, 6.332], [7.219, 9.412, 6.861], [8.988, 1.961, 7.933], [4.38, 3.079, 12.21], [2.072, 1.835, 12.44], [2.459, 2.173, 5.282], [8.832, 9.543, 6.962], [6.566, 4.504, 12.243], [4.145, 8.8, 10.756], [9.313, 7.884, 10.793], [10.163, 4.214, 13.115], [9.32, 8.074, 6.566], [2.61, 7.685, 8.651], [4.846, 8.746, 6.323], [6.202, 2.205, 7.582], [6.778, 5.261, 6.783], [8.574, 8.333, 12.187], [9.443, 6.507, 6.938], [0.28, 1.129, 9.75], [6.602, 1.715, 12.318], [1.699, 2.822, 7.774], [9.465, 6.393, 8.569], [7.808, 2.2, 5.531], [0.668, 4.355, 11.872], [5.715, 6.579, 10.866], [3.26, 8.761, 6.099], [0.288, 5.627, 10.89], [5.09, 1.649, 5.266], [9.194, 1.832, 6.308], [0.778, 3.112, 10.838], [2.536, 8.882, 11.25], [9.324, 9.931, 8.461], [8.192, 5.536, 10.588], [3.969, 6.852, 8.965], [2.619, 8.9, 7.577], [6.53, 4.688, 8.283], [2.812, 1.723, 9.868], [5.918, 3.097, 11.767], [3.077, 2.262, 8.41], [6.088, 8.315, 7.229], [6.265, 6.781, 6.739], [9.512, 6.389, 10.196], [1.333, 1.566, 16.722], [3.602, 1.123, 5.752], [2.176, 4.481, 12.616], [8.343, 5.433, 6.439], [1.749, 6.509, 7.939], [7.66, 9.673, 11.963], [9.667, 8.597, 13.32], [5.746, 3.326, 8.66], [9.32, 0.869, 9.166], [4.99, 7.669, 9.949], [5.972, 8.356, 8.862], [3.092, 10.142, 5.249], [4.138, 3.494, 8.51], [4.059, 1.429, 16.62], [0.185, 8.326, 20.439], [0.234, 10.078, 22.394], [5.283, 10.297, 14.352], [1.6, 10.076, 20.919], [9.418, 10.34, 17.995], [6.687, 1.338, 16.662], [6.848, 3.069, 20.937], [0.127, 4.629, 18.301], [5.437, 1.324, 20.449], [10.108, 4.805, 15.041], [4.096, 3.149, 18.427], [9.44, 4.82, 22.029], [6.216, 8.499, 16.652], [8.292, 10.073, 22.459], [0.316, 1.24, 18.324], [1.466, 3.117, 18.782], [7.96, 4.819, 20.651], [5.362, 6.222, 14.479], [6.848, 6.57, 20.937], [3.035, 10.074, 22.453], [8.294, 6.573, 22.459], [1.599, 3.075, 20.916], [2.36, 8.326, 12.718], [5.158, 8.278, 18.364], [9.07, 4.905, 17.067], [1.012, 8.364, 16.48], [6.852, 10.071, 20.933], [4.222, 10.022, 18.466], [0.849, 6.538, 18.604], [5.478, 3.069, 22.41], [5.433, 4.819, 20.451], [1.598, 6.576, 20.919], [2.714, 8.326, 20.635], [8.83, 6.289, 14.983], [7.963, 8.321, 20.646], [9.438, 8.322, 22.029], [5.118, 5.006, 18.375], [6.505, 6.565, 18.845], [5.434, 8.315, 20.45], [8.293, 3.069, 22.462], [9.44, 1.323, 22.028], [5.479, 6.568, 22.41], [0.134, 8.518, 18.207], [0.183, 4.824, 20.438], [5.192, 1.236, 18.334], [6.669, 3.1, 18.753], [6.738, 10.116, 18.778], [0.236, 3.075, 22.395], [2.678, 2.969, 16.878], [9.396, 2.771, 18.312], [4.182, 4.823, 22.031], [5.478, 10.072, 22.4], [10.046, 7.848, 15.127], [1.131, 4.418, 16.525], [2.717, 1.324, 20.633], [3.99, 4.674, 16.31], [4.182, 8.322, 22.031], [3.982, 6.655, 18.122], [9.15, 2.698, 15.388], [7.703, 9.824, 17.006], [2.713, 4.828, 20.635], [0.234, 6.573, 22.396], [5.158, 1.506, 15.012], [0.188, 1.329, 20.437], [4.183, 1.322, 22.03], [0.538, 0.704, 14.44], [6.515, 4.907, 16.772], [7.965, 1.322, 20.642], [7.875, 3.191, 17.142], [3.036, 3.074, 22.446], [3.036, 6.576, 22.45], [8.64, 10.356, 15.224], [1.797, 10.247, 13.282], [9.504, 1.156, 14.495], [9.083, 1.247, 12.778], [1.81, 10.338, 11.254], [5.421, 4.847, 15.352], [2.055, 6.638, 16.776], [6.042, 3.395, 14.65], [8.95, 8.1, 16.986], [0.236, 3.101, 9.066], [3.3, 2.748, 14.548], [5.487, 8.488, 14.778], [2.161, 6.64, 13.389], [1.33, 10.036, 18.848], [0.865, 6.366, 14.75], [7.792, 6.513, 16.89]]}, "run_times": ["melt and quench of 2 cells with the learned potential PET-MAD, 64 runs (160 atoms): 2,052 to 5,844 s each on 4 vCPUs (AMD EPYC, Intel Xeon).", "r²SCAN relaxation, 127 runs (160 atoms): 99 to 671 s each on 16 vCPUs (AMD EPYC, Intel Xeon).", "HSE06 single point, 4 runs (160 atoms): 463 to 882 s each on 16 vCPUs (AMD EPYC, Intel Xeon)."]}